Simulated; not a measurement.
{"property": "formation energy and charge levels of a defect in a 2D semiconductor or insulator", "host": "monolayer WSe₂ (2H)", "formula": "WSe2", "defect": "N on a site of W", "symbol": "N_W", "series": ["Atoms on a site of W, in monolayer WSe₂, with what is put in changing", "Monolayers with N on the site of a cation, with the host changing"], "method": "Plane-wave PAW DFT in our DFT code, on a free-standing monolayer that repeats only in its plane, with no symmetry and no vibrations. r²SCAN+rVV10 made 92 rough relaxations in a cell of 48 sites at one k-point, from different sites, remade bonds, random moves and net spins, and from the lowest neutral shapes among 120 relaxations in a learned potential. The search had no starts from the learned potential PET-MAD. In 3,051 other cases its starts gave a neutral form over 0.1 eV (4% of a typical gap) below the other first starts' in 1.0%, and such a form of another defect in 2.4%. That test covered only neutral states. r²SCAN+rVV10 relaxed the lowest few at each charge in the main cell of 108 sites at Γ, and HSE06, which has no dispersion here, relaxed the lowest few of those, and each charge's shape at the next. r²SCAN+rVV10 also tried HSE06's lowest. rev-vdW-DF2 relaxed only r²SCAN+rVV10's lowest, or failing that HSE06's. Each of these three functionals has its own lattice, which is held. Forces were brought under 0.025 eV/Å. The charges from −2 to +2 were tried. The screened hybrid is a single point on HSE06's structure. It is r²SCAN with a share of exact exchange that follows the sheet's calculated screening, from 6% at short range to 100% at long range. Spin–orbit coupling is only in the values that name it, which are single points with any moment along the normal. Each listed charge's lowest state in the main cell was tested by our DFT code's search for lower electronic states. A charged cell is corrected to a lone defect by our own form of the dielectric-slab correction (after Komsa and others, Phys. Rev. X 4, 031044), with r²SCAN+rVV10's static polarisabilities and the far atoms' potentials.", "lab_check_and_known_error": "This kind missed its lab check for levels, sites and ionisation energies, and passed it for the type of doping. The levels were measured by tunnelling in Mo and W dichalcogenides on substrates, while these sheets are free, and are themselves uncertain by 0.1 to 0.35 eV. With spin–orbit shifts added, HSE06's one-electron levels missed 21 measured depths by 0.30 eV on average (14% of the gap, against a mark of 10%), mostly by being shallower, and ordered 87% of clearly different pairs rightly. Its charge transition levels missed 12 by 0.29 eV (15%), the screened hybrid's by 0.27 (14%), and both ordered only 55% rightly. HSE06 had the measured type of doping in 24 of 26 cases, and the site, shape or spin in 10 of 14, some of them measured on thicker crystals, and two hosts' ionisation energies missed by 3% on average. Before doubtful measurements were set aside those were 25 of 29, 10 of 15 and, for three hosts, 6%. No formation energy was checked against a measurement. In r²SCAN+rVV10, and mostly in Mo and W dichalcogenides, a cell about twice as large moved formation energies and levels by 0.02 eV on average (under 1% of the mean energy or gap), though a shallow carrier's can move by 0.2. In that functional VASP repeated 49 formation energies to 0.02 eV on average (0.7% of their mean size), and 99 levels to under 0.01 eV (0.3% of the gap). In 59 cases from across this kind, a search with three times the starts found an HSE06 state that was over 0.1 eV lower (4% of a typical gap) at 10 of 195 charges, by up to 0.85 eV, though at none in a Mo or W dichalcogenide.", "definitions": "A defect counts as named while its guests stay near their sites and no other atom leaves its own by most of a bond. Other defects of the same atoms, such as swaps, weren't searched in full. Charge transition levels are thermodynamic, between the lowest shapes and spins found at each charge, and include the weakly screened energy of charging a sheet in vacuum. Of the band gaps, only the screened hybrid's and G₀W₀'s have that energy too, so a level just beyond another method's edge (a negative depth) can be inside a free sheet's gap. The screened hybrid's depths can be a few tenths of an eV too large, as its gap is mostly wider than G₀W₀'s and lacks spin–orbit coupling. A substrate or a dielectric would narrow the gap, and make donors and acceptors shallower. A carrier spreads over the cell if its mean weight on the outer half of the atoms is over 60% of that on all. A charge that is only such a carrier isn't counted, and a method that doesn't hold a charge has no value for its levels. A defect that is positive at mid-gap acts as a donor, and one that is negative as an acceptor, while a neutral one may still be a deep trap. There two charges are given where a level lies within 0.1 eV, and a neutral defect's spread carrier counts as given up. The screening length is 2π times the in-plane polarisability. One-electron levels are Kohn–Sham eigenvalues above that method's valence band, aligned by the far atoms with no charge correction. They're among the ten bands on either side of the last filled one, less those that spread over the cell. Without spin or spin–orbit coupling each holds two electrons. HSE06's solid reservoirs have r²SCAN+rVV10's cells, which are scaled to its own minimum unless they hold layers, chains or molecules. In a limit that is rich in one of the host's elements, the monolayer sets the other's, and no further compound is considered. A method in which the monolayer is unstable against its elements has no such limits. Heights count from the bent sheet, and nearest atoms are in Å from the defect's middle, with z along the normal. Moments are Hirshfeld's. A small v is a vacancy.", "notes": ["N_W(+1) has opposed moments in HSE06, which favours them, so it may be a broken-symmetry stand-in for the true spin state. Its largest moment is 0.3 μB there, and 0.0 in r²SCAN+rVV10.", "In r²SCAN+rVV10 the level to the charge +2 lies well inside the valence band, and isn't listed.", "In the screened hybrid the charge -2 is stable over less than 0.15 eV, which is within the method's error."], "host_values": {"lattice_constants_Å": {"HSE06": [3.287], "r²SCAN+rVV10": [3.299], "rev-vdW-DF2": [3.304]}, "bonds_in_HSE06_Å": {"W–Se": [2.52]}, "band_gap_eV": {"HSE06": 2.08, "screened hybrid": 2.58, "r²SCAN+rVV10": 1.7, "rev-vdW-DF2": 1.6, "r²SCAN+rVV10 with spin–orbit coupling": 1.41, "G₀W₀ from r²SCAN, on HSE06's structure": 2.35}, "valence_band_from_the_vacuum_eV": {"HSE06": -5.47, "screened hybrid": -5.77, "r²SCAN+rVV10": -5.34, "rev-vdW-DF2": -5.31, "r²SCAN+rVV10 with spin–orbit coupling": -5.09}, "static_screening_length_in_r²SCAN+rVV10_Å": 44.1, "formation_energy_eV_per_formula_unit": {"HSE06": -1.94, "r²SCAN+rVV10": -1.62, "rev-vdW-DF2": -1.48}}, "formation_energy_when_neutral_eV": {"from N₂ gas and bcc W": {"HSE06": 7.42, "r²SCAN+rVV10": 6.63, "rev-vdW-DF2": 6.24}, "on the two limits": "They are lower bounds, since a guest's own compounds with the host's elements may form first, which can raise them by several eV.", "W-rich, with N from N₂ gas": {"HSE06": 7.42, "r²SCAN+rVV10": 6.63, "rev-vdW-DF2": 6.24}, "Se-rich, with N from N₂ gas": {"HSE06": 5.48, "r²SCAN+rVV10": 5.0, "rev-vdW-DF2": 4.76}}, "charge_with_the_Fermi_level_at_mid_gap": {"HSE06": "-1", "screened hybrid": "-1", "r²SCAN+rVV10": "-1", "rev-vdW-DF2": "-1"}, "charges_stable_within_the_gap": {"HSE06": [1, 0, -1], "screened hybrid": [1, 0, -1, -2]}, "charge_transition_levels": [{"transition": "(+1/0)", "from_the_vacuum_eV": {"HSE06": -5.32, "screened hybrid": -5.34, "r²SCAN+rVV10": -5.35, "rev-vdW-DF2": -5.27, "r²SCAN+rVV10 with spin–orbit coupling": -5.34}, "above_the_valence_band_eV": {"HSE06": 0.15, "screened hybrid": 0.42, "r²SCAN+rVV10": -0.01, "rev-vdW-DF2": 0.04, "r²SCAN+rVV10 with spin–orbit coupling": -0.26}, "below_the_conduction_band_eV": {"HSE06": 1.93, "screened hybrid": 2.15, "r²SCAN+rVV10": 1.71, "rev-vdW-DF2": 1.56, "r²SCAN+rVV10 with spin–orbit coupling": 1.67}}, {"transition": "(0/-1)", "from_the_vacuum_eV": {"HSE06": -4.56, "screened hybrid": -4.59, "r²SCAN+rVV10": -4.6, "rev-vdW-DF2": -4.62, "r²SCAN+rVV10 with spin–orbit coupling": -4.57}, "above_the_valence_band_eV": {"HSE06": 0.91, "screened hybrid": 1.18, "r²SCAN+rVV10": 0.75, "rev-vdW-DF2": 0.7, "r²SCAN+rVV10 with spin–orbit coupling": 0.52}, "below_the_conduction_band_eV": {"HSE06": 1.16, "screened hybrid": 1.4, "r²SCAN+rVV10": 0.96, "rev-vdW-DF2": 0.9, "r²SCAN+rVV10 with spin–orbit coupling": 0.89}}, {"transition": "(-1/-2)", "from_the_vacuum_eV": {"HSE06": -3.25, "screened hybrid": -3.28, "r²SCAN+rVV10": -3.28, "rev-vdW-DF2": -3.3, "r²SCAN+rVV10 with spin–orbit coupling": -3.26}, "above_the_valence_band_eV": {"HSE06": 2.22, "screened hybrid": 2.49, "r²SCAN+rVV10": 2.06, "rev-vdW-DF2": 2.01, "r²SCAN+rVV10 with spin–orbit coupling": 1.83}, "below_the_conduction_band_eV": {"HSE06": -0.15, "screened hybrid": 0.09, "r²SCAN+rVV10": -0.36, "rev-vdW-DF2": -0.41, "r²SCAN+rVV10 with spin–orbit coupling": -0.42}}], "agreement_of_the_methods": "HSE06, r²SCAN+rVV10 and rev-vdW-DF2 agree on the sign of the formation energy from the elements, and span 1.18 eV, or 16% of the largest. HSE06, screened hybrid, r²SCAN+rVV10 and rev-vdW-DF2 agree on its charge at mid-gap. From the vacuum, the 4 functionals' (+1/0) levels span 0.08 eV, or 4% of HSE06's gap. From the vacuum, the 4 functionals' (0/-1) levels span 0.06 eV, or 3% of HSE06's gap. From the vacuum, the 4 functionals' (-1/-2) levels span 0.05 eV, or 2% of HSE06's gap.", "states": [{"charge": 1, "method": "HSE06", "net_spin_μB": 0, "structure": "One N lies 1.09 Å along the normal from a site of W, with 3 Se at 1.92 Å. From it, that site's other neighbours are 3 Se at 3.22 (×2) and 3.25 Å.", "largest_moments_μB": ["Se 0.30", "W -0.25", "W -0.25", "W 0.25", "W 0.25", "Se -0.21", "Se -0.21"], "Bader_charges_e": ["N -1.03"], "one_electron_levels_in_the_gap_eV": {"HSE06": ["0.81 (×2): up, empty, 51% on Se, 48% on W", "0.74: down, empty, 59% on W, 40% on Se", "0.88: down, empty, 54% on Se, 44% on W"], "r²SCAN+rVV10 with spin–orbit coupling": ["0.18 (×2): empty", "0.35 (×2): empty"]}, "charge_correction_eV": 0.72, "nearest_atoms": ["N 0.00 0.00 1.10", "Se 0.01 1.83 1.68", "Se 1.59 -0.91 1.68", "Se -1.59 -0.92 1.68", "Se 1.57 -0.89 -1.56", "Se 0.02 1.80 -1.56", "Se -1.60 -0.92 -1.57", "W -1.63 2.86 -0.02", "W 1.66 -2.85 -0.02", "W 3.31 0.01 0.00", "W 1.67 2.87 0.00", "W -3.31 -0.01 -0.01", "W -1.67 -2.87 -0.01", "Se -3.29 1.90 1.63", "Se 0.00 -3.80 1.64", "Se 3.31 1.91 1.65"], "next_states_found": [{"higher_by_eV": {"HSE06": 0.06}, "net_spin_μB": 2, "structure": "One N lies in the sheet's middle plane, in a hollow, with 2 Se at 1.91 Å and 2 W at 2.07 and 2.45 Å. A site of W is empty, and around it Se–Se is 2.97, 3.15, 3.30 (×2), 3.37 (×4) and 3.40 Å, against 3.29 and 3.32 Å in the perfect sheet."}, {"higher_by_eV": {"HSE06": 0.09}, "net_spin_μB": 0, "structure": "One N lies in the sheet's middle plane, in a hollow, with 2 Se at 1.91 Å and 2 W at 2.07 and 2.48 Å. A site of W is empty, and around it Se–Se is 2.98, 3.13, 3.31 (×2), 3.38 (×4) and 3.41 Å, against 3.29 and 3.32 Å in the perfect sheet. Its moments are opposed (a broken-symmetry state), so this isn't a true gap between multiplets."}]}, {"charge": 0, "method": "HSE06", "net_spin_μB": 1, "structure": "One N lies in the sheet's middle plane, in a hollow, with 2 Se at 1.90 and 1.92 Å and 2 W at 2.08 and 2.46 Å. A site of W is empty, and around it Se–Se is 2.96, 3.26 (×2), 3.31, 3.34, 3.36, 3.46 (×2) and 3.49 Å, against 3.29 and 3.32 Å in the perfect sheet.", "largest_moments_μB": ["W 0.37", "Se 0.16", "W 0.13", "Se 0.08"], "Bader_charges_e": ["N -1.09"], "one_electron_levels_in_the_gap_eV": {"HSE06": ["0.14 (×2): up, filled, 60% on Se, 38% on W", "1.19: up, empty, 56% on W, 43% on Se", "1.85: up, empty, 65% on W, 32% on Se", "0.24: down, filled, 77% on Se, 22% on W", "0.79: down, empty, 53% on W, 44% on Se", "1.38: down, empty, 56% on W, 43% on Se", "1.92: down, empty, 65% on W, 32% on Se"], "r²SCAN+rVV10 with spin–orbit coupling": ["0.05: filled", "0.24: empty", "0.63: empty", "0.75: empty", "1.21: empty", "1.25: empty"]}, "nearest_atoms": ["N -0.20 -0.72 0.00", "Se -1.29 -0.20 1.47", "Se -1.31 -0.23 -1.49", "W -1.61 -2.25 0.01", "W 1.85 -2.06 0.04", "Se 0.23 2.68 1.59", "Se 0.18 2.72 -1.67", "Se 2.02 -0.20 -1.67", "Se 2.05 -0.28 1.79", "Se 0.19 -3.08 -1.64", "Se 0.17 -3.09 1.67", "W -3.11 0.72 -0.02", "W -1.43 3.65 -0.05", "W 3.56 0.64 0.02", "W 1.80 3.67 0.02"], "next_states_found": [{"higher_by_eV": {"HSE06": 0.03}, "net_spin_μB": 1, "structure": "One N lies 1.08 Å along the normal from a site of W, with 3 Se at 1.91 Å. From it, that site's other neighbours are 3 Se at 3.17 and 3.25 (×2) Å. Its moments are opposed (a broken-symmetry state), so this isn't a true gap between multiplets."}, {"higher_by_eV": {"HSE06": 0.13}, "net_spin_μB": 3, "structure": "One N lies 1.02 Å along the normal from a site of W, with 3 Se at 1.92 Å. From it, that site's other neighbours are 3 Se at 3.20 Å."}]}, {"charge": -1, "method": "HSE06", "net_spin_μB": 0, "structure": "One N lies in the sheet's middle plane, in a hollow, with 2 Se at 1.91 Å and 2 W at 2.09 and 2.45 Å. A site of W is empty, and around it Se–Se is 2.94, 3.23 (×2), 3.25, 3.35 (×2) and 3.49 (×3) Å, against 3.29 and 3.32 Å in the perfect sheet.", "Bader_charges_e": ["N -1.08"], "one_electron_levels_in_the_gap_eV": {"HSE06": ["0.36 (×2): filled, 62% on Se, 37% on W", "1.41: empty, 55% on W, 43% on Se", "1.99: empty, 66% on W, 31% on Se"], "r²SCAN+rVV10 with spin–orbit coupling": ["0.15 (×4): filled", "0.84 (×2): empty", "1.33 (×2): empty"]}, "charge_correction_eV": 0.75, "nearest_atoms": ["N -0.19 -0.71 0.00", "Se -1.30 -0.19 1.47", "Se -1.30 -0.19 -1.47", "W -1.63 -2.23 0.00", "W 1.85 -2.07 0.00", "Se 0.18 2.67 1.63", "Se 0.18 2.67 -1.63", "Se 2.04 -0.28 1.75", "Se 2.04 -0.28 -1.75", "Se 0.16 -3.09 1.65", "Se 0.16 -3.09 -1.65", "W -3.10 0.76 0.00", "W 1.75 3.65 0.00", "W -1.49 3.60 0.00", "W 3.53 0.63 0.00"], "next_states_found": [{"higher_by_eV": {"HSE06": 0.23}, "net_spin_μB": 2, "structure": "One N lies 1.09 Å along the normal from a site of W, with 3 Se at 1.90 Å. From it, that site's other neighbours are 3 Se at 3.25 Å."}]}, {"charge": -2, "method": "HSE06", "net_spin_μB": 1, "structure": "One N lies in the sheet's middle plane, in a hollow, with 2 Se at 1.91 Å and 2 W at 2.09 and 2.46 Å. A site of W is empty, and around it Se–Se is 2.95, 3.19 (×2), 3.28, 3.33 (×2), 3.43 (×2) and 3.50 Å, against 3.29 and 3.32 Å in the perfect sheet.", "largest_moments_μB": ["W 0.40", "W 0.17", "W 0.16", "Se 0.07", "Se 0.07", "W -0.06"], "Bader_charges_e": ["N -1.07"], "one_electron_levels_in_the_gap_eV": {"HSE06": ["0.11: up, filled, 54% on W, 42% on Se", "0.43: up, filled, 56% on W, 42% on Se", "0.53: up, filled, 87% on Se, 12% on W", "0.97: up, filled, 54% on W, 45% on Se", "0.07: down, filled, 87% on Se, 11% on W", "0.16: down, filled, 48% on W, 47% on Se, 5% on N", "0.61: down, filled, 58% on W, 40% on Se", "0.64: down, filled, 87% on Se, 12% on W", "1.77: down, empty, 56% on W, 42% on Se"], "r²SCAN+rVV10 with spin–orbit coupling": ["0.02: filled", "0.22: filled", "0.33: filled", "0.36: filled", "0.41: filled", "0.75: filled", "1.15: empty"]}, "charge_correction_eV": 3.03, "nearest_atoms": ["N -0.20 -0.70 0.00", "Se -1.30 -0.19 1.47", "Se -1.30 -0.19 -1.47", "W -1.62 -2.23 0.00", "W 1.87 -2.05 0.00", "Se 0.20 2.63 1.64", "Se 0.20 2.63 -1.64", "Se 2.02 -0.27 -1.75", "Se 2.02 -0.27 1.75", "Se 0.17 -3.08 1.65", "Se 0.17 -3.08 -1.65", "W -3.11 0.73 0.00", "W 1.80 3.60 0.00", "W -1.47 3.58 0.00", "W 3.56 0.66 0.00"], "next_states_found": [{"higher_by_eV": {"HSE06": 0.15}, "net_spin_μB": 1, "structure": "One N lies 1.07 Å along the normal from a site of W, with 3 Se at 1.90 Å. From it, that site's other neighbours are 3 Se at 3.20, 3.22 and 3.36 Å."}]}], "lowest_neutral_shapes_of_the_search": [{"method": "r²SCAN+rVV10, roughly, in the small cell", "above_the_lowest_eV": 0.0, "net_spin_μB": 1, "structure": "One N lies in the sheet's middle plane, in a hollow, with 2 Se at 1.93 and 1.96 Å and 2 W at 2.10 and 2.46 Å. A site of W is empty, and around it Se–Se is 3.00, 3.24 (×2), 3.29, 3.35 (×2), 3.40 and 3.45 (×2) Å, against 3.30 and 3.33 Å in the perfect sheet."}, {"method": "r²SCAN+rVV10, roughly, in the small cell", "above_the_lowest_eV": 0.05, "net_spin_μB": 1, "structure": "One N lies 1.08 Å along the normal from a site of W, with 3 Se at 1.93 (×2) and 1.95 Å. From it, that site's other neighbours are 3 Se at 3.21 (×2) and 3.32 Å."}, {"method": "r²SCAN+rVV10, roughly, in the small cell", "above_the_lowest_eV": 0.33, "net_spin_μB": 1, "structure": "One N lies 0.50 Å along the normal and 1.04 Å sideways from a site of W, with 2 Se at 1.94 Å and 2 W at 2.53 and 2.55 Å. From it, that site's other neighbours are 4 Se at 2.71, 2.73, 3.19 and 3.71 Å."}], "run_times": ["r²SCAN+rVV10 single point in our DFT code (48 atoms): 18 s on 4 vCPUs (AMD EPYC).", "r²SCAN+rVV10 rough relaxations of the search, up to eight in turn, in our DFT code, 19 runs (48 atoms): 94 to 2,010 s each on 4 vCPUs (AMD EPYC 9755).", "relaxations with a learned potential, and not DFT (48 atoms): 5 s on one shared H100.", "r²SCAN+rVV10 single point in our DFT code, 6 runs (108 atoms): 47 to 201 s each on 16 vCPUs (AMD EPYC, AMD EPYC 9755, Intel Xeon 6975P-C).", "r²SCAN+rVV10 relaxation in our DFT code, 19 runs (108 atoms): 158 to 455 s each on 16 vCPUs (AMD EPYC 9755, Intel Xeon 6975P-C).", "HSE06 single point in our DFT code (108 atoms): 17 s on one H200.", "HSE06 relaxation in our DFT code, 12 runs (108 atoms): 15 to 46 s each on one H100.", "HSE06 search for a lower electronic state in our DFT code, 6 runs (108 atoms): 61 to 340 s each on one H100.", "r²SCAN+rVV10 search for a lower electronic state in our DFT code, 6 runs (108 atoms): 592 to 2,498 s each on 16 vCPUs (AMD EPYC 9755, Intel Xeon 6975P-C).", "screened hybrid single point in our DFT code (108 atoms): 36 s on one H200.", "screened hybrid single point with a search for a lower electronic state in our DFT code, 4 runs (108 atoms): 71 to 199 s each on one H100.", "rev-vdW-DF2 single point in our DFT code (108 atoms): 42 s on 16 vCPUs (AMD EPYC).", "rev-vdW-DF2 relaxation with a search for a lower electronic state in our DFT code, 4 runs (108 atoms): 162 to 546 s each on 16 vCPUs (AMD EPYC 9755).", "r²SCAN+rVV10 spin–orbit single point in our DFT code (108 atoms): 15 s on one H200.", "r²SCAN+rVV10 spin–orbit single point with a search for a lower electronic state in our DFT code, 4 runs (108 atoms): 27 to 61 s each on one H100."]}